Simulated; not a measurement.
{"formula": "Na2ReH9", "space_group": "Pnma", "property": "spin–orbit splittings at the band edges", "method": {"name": "r²SCAN with spin–orbit coupling", "program": "dft", "known_error": "In our tests on 11 semiconductors with no atom heavier than tellurium, r²SCAN's split-off energies were typically 5% under the measured ones (in Carrier and Wei, arXiv:cond-mat/0403409), while its gaps are usually too narrow, and its spin splittings have had only one test against measurement (Sakano et al., arXiv:1205.3005)."}, "notes": ["The bands, and so the gap, were made self-consistent with spin–orbit coupling, with no atom moved.", "The crystal has an inversion, which with time reversal keeps every level twofold, so no band's spins are split.", "Coordinates of k are in the reciprocal axes of the conventional cell.", "The remaining notes are on the crystal's structure and ground state.", "The gap in r²SCAN is typically 20 to 30% too narrow, by our tests.", "With spin–orbit coupling a gap in r²SCAN is usually too narrow, so it needn't be nearer the real one than the gap without."], "structure": {"cell": {"a": 8.674, "b": 5.123, "c": 9.882}, "sites": [["Na", "4c", 0.0416, 0.25, 0.161], ["Na", "4c", 0.126, 0.25, 0.5731], ["Re", "4c", 0.2506, 0.25, 0.8823], ["H", "4c", 0.0593, 0.25, 0.8791], ["H", "4c", 0.3434, 0.25, 0.0312], ["H", "4c", 0.344, 0.25, 0.7357], ["H", "8d", 0.1103, 0.5157, 0.3785], ["H", "8d", 0.1763, 0.0139, 0.9835], ["H", "8d", 0.1834, 0.0141, 0.7782]], "relaxed_in": "r²SCAN", "starting_structure": "a guess, made by putting other elements into another crystal's structure, and relaxing or resizing it with learned potentials"}, "values": {"r²SCAN_gap_without_the_coupling_eV": 5.55, "r²SCAN_gap_with_the_coupling_eV": 5.4, "valence_top_at": "near k = (0, 0.29, 0)", "conduction_bottom_at": "near k = (0, 0.36, 0)", "valence_spin_splitting_meV": 0, "valence_spin_splitting_coefficient_α_eV_Å": 0, "conduction_spin_splitting_meV": 0, "conduction_spin_splitting_coefficient_α_eV_Å": 0}, "ground_state": {"method": "r²SCAN", "program": "dft", "energy_above_hull_meV_per_atom": 0, "magnetic_order": "none"}, "notes_on_the_results": {"notes": ["Without the coupling, neither edge is a threefold level that lies clear of the other bands, so no split-off energy is given."]}, "run_times": {"this_property": ["r²SCAN+SOC single point with band energies (48 atoms, 24 k-points, with a search for the band edges over many further k-points): 29 s on 16 vCPUs (Intel Xeon)."]}}